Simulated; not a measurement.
{"formula": "Lu2Ge2O7", "space_group": "P-1", "property": "point defect", "of": {"defect": "Sb on Ge's site", "site": ["Ge", "2i", 0.2302, 0.9387, 0.3514]}, "method": {"name": "r²SCAN supercell at one k-point, searched from several starting structures in PBEsol, relaxed in VASP, given its energies by single points in our DFT code, corrected for its size, and set against HSE06's band edges", "program": "VASP 6.6.1 for the supercells' structures, with our DFT code for their energies, our DFT code for the band edges and the permittivity, and pydefect 0.10.1 for the correction", "known_error": "Twenty donors' levels were 0.15 eV from measured ones on average, but the seven deeper than 0.1 eV were 0.4 off and the worst 1.4; formation energies were 0.5 eV off for Schottky and Frenkel pairs, nearly all in halides, and a like calculation of neutral oxygen vacancies was 0.8 eV off. All those tests but the oxygen vacancies' had VASP's energies for the supercells, and not our DFT code's. The cells weren't relaxed again in our DFT code, which would usually change the energies only slightly. A capture's relaxation and emission peak are more sensitive to that."}, "notes": ["The remaining notes are on the crystal's structure and ground state.", "The gap in r²SCAN is typically 20 to 30% too narrow, by our tests."], "caution": "Some of these results are doubtful; see the notes after them.", "values": {"host_band_gap_eV": 5.3, "stable_charges": [1, -1], "transition_levels": [{"charges": "+1/-1", "above_valence_band_eV": 3.81, "below_conduction_band_eV": 1.49}], "formation_energy_with_fermi_level_at_valence_band_top_eV": {"+1": -2.05, "0": 2.19, "-1": 5.57}, "formation_energy_with_fermi_level_in_mid_gap_eV": 0.6, "growth_for_these_energies": {"favours_the_defect": "most", "chemical_potentials_from_elements_at_0_K_eV": {"Sb": -0.38, "Ge": -1.17}, "in_equilibrium_with": ["the phases into which the crystal would decompose, in its place", "solid GeO₂ from the Materials Project", "solid Lu₆Ge₄O₁₇ from the Materials Project", "solid Lu₃Sb₅O₁₂ from the Materials Project", "solid LuGeSbO₆ from our own calculations"]}, "capture_of_a_carrier": {"charge_before": -1, "captures": "hole", "zero_phonon_line_eV": 3.39, "relaxation_energy_eV": 1.81, "mean_phonon_energy_meV": 33, "huang_rhys_factor": 54.3, "classical_barrier_to_nonradiative_capture_eV": 0.34, "emission_peak_if_radiative_eV": 1.58, "emission_width_at_300_K_eV": 0.77}}, "structure": {"cell": {"a": 6.583, "b": 6.795, "c": 6.824, "alpha": 83.87, "beta": 63.16, "gamma": 82.19}, "sites": [["Lu", "2i", 0.2313, 0.4462, 0.2434], ["Lu", "2i", 0.2447, 0.8444, 0.8366], ["Ge", "2i", 0.2302, 0.9387, 0.3514], ["Ge", "2i", 0.298, 0.3336, 0.7299], ["O", "2i", 0.0385, 0.9008, 0.6403], ["O", "2i", 0.1369, 0.1613, 0.9271], ["O", "2i", 0.1435, 0.4632, 0.5959], ["O", "2i", 0.2555, 0.7657, 0.1692], ["O", "2i", 0.3516, 0.5114, 0.87], ["O", "2i", 0.3921, 0.1442, 0.2453], ["O", "2i", 0.4481, 0.7937, 0.4518]], "relaxed_in": "r²SCAN", "starting_structure": "a calculated one from the Open Quantum Materials Database"}, "ground_state": {"method": "r²SCAN", "program": "our DFT code", "energy_above_hull_meV_per_atom": 46, "magnetic_order": "none"}, "notes_on_the_results": {"notes": ["Charges from +1 to −1 were calculated, in a supercell of 88 atoms whose images lie 9.9 Å apart. There, at one mean-value k-point, away from Γ, VASP relaxed 13 defect structures with PBEsol, and then, with r²SCAN, the best at each charge that the defect held. A relaxation stops, often at its first step in the second functional, once it is predicted to gain under 4 meV more in the first or 8 meV in the second, and that gain is counted. One that runs out of steps may have up to 50 meV left. The size correction (after Kumagai and Oba) uses a static permittivity of 11.0 to 14.9 by axis. Of two sites it is on the one that is lowest at a charge of +1, by 0.92 eV in PBEsol. Its other charges were started only there, and on another site its levels may differ.", "Aligned by the mean electrostatic potential, HSE06's valence-band top lies 0.82 eV below r²SCAN's, and its conduction-band bottom 0.33 eV above r²SCAN's, whose gap is 4.15 eV with the supercell's settings. Unless it is said below, a deep level stays put while those edges move, so its depth changes by that edge's shift.", "The formation energies and levels are from single points in our DFT code with r²SCAN, at the same k-point, on the structures that VASP relaxed: the perfect cell's and the defect's at charges of +1, 0 and −1. The elements' energies are our DFT code's too, as the chemical potentials are. The structures, the spins, the orbitals that decide which states count and the relaxation that follows a capture are VASP's. So are r²SCAN's own gap and band edges above, and the energy by which the perfect crystal traps a carrier, which therefore compares only roughly with the energies here.", "The level (+1/−1) takes more than one electron at once (negative U), and there the charge 0 lies 0.43 eV higher.", "At a charge of +1, it has 5 O at 1.87 to 1.99 Å, where Ge had 5 O at 1.74 to 1.96 Å. At a charge of −1, it has 4 O at 1.97 to 2.24 Å, where Ge had 5 O at 1.74 to 1.96 Å (of which 1 O is now 2.67 Å away), and lies 0.3 Å off the site, and one O atom has moved 1.5 Å away from the defect's site.", "These energies put the crystal 5 meV per atom above its competing phases of other formulas, which is within the functional's error, so it is taken as level with them, which narrows the chemical potentials' range or fixes them.", "At a charge of −1 the defect can capture a hole from the valence-band top, which frees 3.39 eV. The atoms then move, by 9.1 amu^½ Å in mass-weighted distance, and give 1.81 eV to phonons, so the emission peaks at 1.58 eV. Of that relaxation, 0.34 eV is the correction for the cell's size, mostly for the ions' polarisation beyond it. The motion and its forces are only those within the cell. By the forces that set off that motion, the phonons' mean energy is 33 meV, and so the Huang–Rhys factor is 54. That makes the band 0.58 eV wide at half its height in the cold, and 0.77 eV at 300 K. The two states' parabolas cross 0.34 eV up, which is the classical barrier to capture without light. Any error in HSE06's gap passes into these energies. This capture is at the level (0/−1), 3.39 eV above the valence-band top and 1.92 eV below the conduction-band bottom. That isn't among the levels above, since the state at a charge of 0 misses being stable by 0.43 eV where it comes nearest. In that state, with one unpaired electron and 84% of the atoms' spin on one Sb and three O, it has 5 O at 1.98 to 2.14 Å, where Ge had 5 O at 1.74 to 1.96 Å, and lies 0.3 Å off the site. Stiff modes rule the phonons' mean energy, so the Huang–Rhys factor is a lower bound. The hole is taken from its band's edge, though by this method it first traps itself in this crystal, by 0.93 eV, which would lower the zero-phonon line by as much. In our tests in GaN, this method's emission peaks were 0.15 to 0.9 eV too low.", "O₂ is taken as no richer than at 1000 K and 1 bar, and all else is at 0 K. With the Fermi level less than 2.05 eV above the valence-band top its energy is below zero, so it would form until it had pushed the Fermi level back.", "Only the nearest neighbours are listed, so longer bonds may be left out. HSE06 often makes so wide a gap too narrow, by a few tenths of an eV or, in the widest, by over 2 eV, so levels may lie further from one edge or both than is given, and one just inside the true gap may be missed. The edges' error also passes into the formation energies of charged states, and of those with a shallow or localised carrier.", "The remaining notes are on the crystal's structure and ground state.", "The crystal's relaxation began in space group P1 with 22 atoms in the primitive cell, and ended within 0.03 Å of the higher symmetry of space group P-1.", "The crystal lies 46 meV per atom above another structure of this formula, one built by analogy with a form of Ho₂Ge₂O₇, in space group Fd-3m.", "Another structure of this formula, a measured one (COD 1563634) in space group P4_12_12, lies 28 meV per atom below the crystal."]}, "run_times": {"this_property": ["Our DFT code, r²SCAN single point (22 atoms, 36 k-points): 20 s on 4 vCPUs (AMD EPYC).", "Our DFT code, r²SCAN single point (22 atoms, 180 k-points): 25 s on 16 vCPUs (AMD EPYC).", "Our DFT code, HSE06 single point with band energies (22 atoms, 3×3×3 k-mesh, bands at 1 k-point): 1.9 min on 16 vCPUs (AMD EPYC).", "Our DFT code, r²SCAN single point with band energies (22 atoms, 80 k-points, bands at 4 k-points): 16 s on 16 vCPUs (AMD EPYC).", "Our DFT code, r²SCAN DFPT Γ-point phonons, permittivity and Born charges with their ground state (22 atoms, 36 k-points, further k-points of its own for the field's response): 54 s on 16 vCPUs (AMD EPYC).", "pydefect, finite-size charge corrections, 13 runs: 2 to 4 s each on 4 vCPUs, summing to 31 s.", "Our DFT code, r²SCAN single point, 4 runs (88 atoms, 1 k-point): from 31 s (charged cell) to 71 s on 4 vCPUs (Intel Xeon), summing to 3.9 min.", "Its runs, timed or not, include those on the perfect crystal, and any on an element, but not those behind its hull of competing phases."]}}